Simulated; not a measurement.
{"formula": "SrCuAs", "space_group": "I4_1md", "property": "orbital make-up of the electronic states", "method": {"name": "r²SCAN, with Löwdin's projections of the states", "program": "our DFT code", "known_error": "In our tests on 61 crystals, our DFT code and VASP agreed within 0.05 eV on a centre and 1 point on a share nine times in ten, but another choice of orbitals often changes a share by 10 to 60% of itself, and typically moves a centre by 0.1 eV, or by 0.3 for an early metal's d and 0.7 for a metal's p."}, "notes": ["Our DFT code projects the states on free atoms' orbitals, made orthogonal by Löwdin's method, and our own script averages over energy, so counts and shares are approximate.", "A shell's centre is the mean energy of the middle 80% of its filled states, over all its element's atoms, and its marks are the means around their 10% and 90% points. Its count includes its share of the bonds, so a formally empty shell has one too.", "Energies are from the valence-band top, and states are counted down to −12 eV, or −17 for As 4s and As 4p. A shell may have gaps between its marks, so its centre is a mean and needn't be a level. Weight in a distant band can pull a mark far out, and the centre too.", "The shares of the highest filled and the lowest empty state are means over any states that are degenerate with them. Those within 0.3 eV can differ, since a flatter band nearby can outweigh that state.", "The rest of the states lies in shells that aren't named, such as most elements' outer s, or in no orbital, as between the atoms. Most metals' empty p shells aren't projected on, so their neighbours' counts and shares take in part of that weight.", "The empty d shell of Sr is projected on for the shares, and not for the counts.", "The d shell of Sr is wide enough to take in part of the neighbours' states, so its weight in the filled states can be too high."], "caution": "The crystal's structure or ground state is in some doubt; see the notes after the results.", "values": {"filled_shells": {"Cu 3d": {"electrons_per_atom": 9.8, "centre_eV": -3.01, "lower_mark_eV": -3.8, "upper_mark_eV": -1.9}, "As 4s": {"electrons_per_atom": 1.7, "centre_eV": -10.86, "lower_mark_eV": -11.2, "upper_mark_eV": -7.9}, "As 4p": {"electrons_per_atom": 4.7, "centre_eV": -2.68, "lower_mark_eV": -4.8, "upper_mark_eV": -0.7}}, "shares_within_0.3_eV_of_the_valence_band_top_percent": {"As 4p": 56, "Cu 3d": 24, "Sr 4d": 16, "the rest": 3}, "shares_within_0.3_eV_of_the_conduction_band_bottom_percent": {"Sr 4d": 60, "As 4p": 8, "Cu 3d": 1, "the rest": 31}, "shares_of_the_highest_filled_state_percent": {"As 4p": 61, "Cu 3d": 24, "Sr 4d": 14, "the rest": 1}, "shares_of_the_lowest_empty_state_percent": {"Sr 4d": 58, "As 4p": 8, "Cu 3d": 1, "the rest": 34}}, "structure": {"cell": {"a": 4.278, "c": 14.64}, "sites": [["Sr", "4a", 0, 0, 0], ["Cu", "4a", 0, 0, 0.4156], ["As", "4a", 0, 0, 0.5833]], "relaxed_in": "r²SCAN", "starting_structure": "a calculated one from the Alexandria database"}, "ground_state": {"method": "r²SCAN", "program": "our DFT code", "energy_above_hull_meV_per_atom": 53, "magnetic_order": "none"}, "notes_on_the_results": {"notes": ["The remaining notes are on the crystal's structure and ground state.", "The crystal lies 53 meV per atom above another structure of this formula, one from the Materials Project in space group P6_3/mmc.", "In r²SCAN, a gap as narrow as this crystal's is often half the real one, or less."]}, "run_times": {"this_property": ["Our DFT code, r²SCAN single point with density of states, 2 runs (6 atoms, 7×7×7 k-mesh, 14×14×14 k-mesh for the density of states): 34 to 39 s each on 16 vCPUs (Intel Xeon).", "Of these, the runs added for the analysis of the shells (methods run: r²SCAN) used 9.1 vCPU-minutes.", "Of these, the runs added for the analysis of the band edges (methods run: r²SCAN) used 10 vCPU-minutes.", "A calculation may also rest on runs that weren't added for it."]}}